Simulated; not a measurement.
{"formula": "AgInO2", "space_group": "P6_3/mmc", "property": "elastic stiffness", "method": {"name": "r²SCAN, from the stresses under strains of about 1% with the atoms relaxed, at 0 K", "program": "dft", "known_error": "In our tests of r²SCAN on semiconductors and insulators without moments, the bulk modulus was typically 6% from the measured one (167 crystals), and the shear modulus 4%, mostly too high (57)."}, "notes": ["The constants are the independent ones, in Voigt's notation, with x along a and y in the plane of a and b.", "The first three moduli are a polycrystal's, as Hill's means of Reuss's and Voigt's bounds, and they give the sound speeds and the Debye temperature. The hydrostatic bulk modulus is a single crystal's, in the limit of zero pressure. The minimum conductivity is Cahill's estimate of what vibrations alone would carry in the same solid fully disordered, at high temperature, and isn't the crystal's.", "An elastically stable crystal can still have unstable vibrations.", "The remaining notes are on the crystal's structure and ground state.", "r²SCAN puts Cu's and Ag's filled d levels too high, so such a compound's gap is typically 0.8 to 1.5 eV too narrow, and can close."], "caution": "Some of these results are doubtful; see the notes after them.", "structure": {"cell": {"a": 3.284, "c": 12.636}, "sites": [["Ag", "2c", "1/3", "2/3", 0.25], ["In", "2a", 0, 0, 0], ["O", "4f", "1/3", "2/3", 0.0851]], "relaxed_in": "r²SCAN", "starting_structure": "a calculated one from the Open Quantum Materials Database"}, "values": {"bulk_modulus_GPa": 127, "shear_modulus_GPa": 32.0, "young_modulus_GPa": 88.5, "poisson_ratio": 0.38, "elastically_stable": true, "elastic_constants_GPa": {"C11": 182, "C12": 75.3, "C13": 87.1, "C33": 324, "C44": 10.0}, "density_g_per_cm3": 7.17, "hydrostatic_bulk_modulus_GPa": 122, "bulk_modulus_bounds_GPa": [122, 132], "shear_modulus_bounds_GPa": [20.1, 43.9], "universal_anisotropy_index": 6.0, "bulk_over_shear_modulus": 3.98, "young_moduli_along_x_y_z_GPa": [141, 141, 265], "linear_compressibilities_along_x_y_z_per_TPa": [3.48, 3.48, 1.22], "longitudinal_sound_speed_km_per_s": 4.87, "transverse_sound_speed_km_per_s": 2.11, "mean_sound_speed_km_per_s": 2.39, "debye_temperature_K": 290, "minimum_lattice_thermal_conductivity_W_per_m_K": 0.84}, "ground_state": {"method": "r²SCAN", "program": "dft", "energy_above_hull_meV_per_atom": 0, "magnetic_order": "none"}, "notes_on_the_results": {"notes": ["The crystal is so anisotropic that its polycrystal's shear modulus, and what follows from that, is only a rough guide."]}, "run_times": {"this_property": ["r²SCAN relaxation in a fixed cell for the elastic constants, 5 runs (8 atoms, 676 k-points): from 4 s (2 steps) to 16 s (3 steps) on 16 vCPUs (AMD EPYC), summing to 46 s."]}}